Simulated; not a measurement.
{"formula": "ScHf2Pd3", "space_group": "P4/mmm", "property": "optical response and colour of a metal", "method": {"name": "r²SCAN", "program": "dft", "known_error": "In our tests on 21 metals, its reflectance near 633 nm missed the measured one by 4 percentage points in the median, but by 19 to 28 in copper, TiN and AuAl₂, and in an earlier test by 38 in VN."}, "notes": ["The spectrum is that of independent particles, without local fields or spin–orbit coupling. The free electrons' damping isn't calculated, but taken as 0.1 eV. The transitions between bands are smeared by 0.1 eV, and their lifetimes, which would smooth peaks and dips, are left out.", "A reflectance is a flat surface's at normal incidence, and the colour is that of its mirror reflection in daylight. They and ε are means over polarisations. The film is free-standing and has that mean ε, and the sunlight is AM1.5G. The sphere is far smaller than the wavelength, and a value for a range is a mean over photon energy. The dip is the lowest clear local minimum from 390 to 750 nm, and its place is only rough.", "The lowest plasmon is taken as the first energy at which ε₁ rises through zero with an ε₂ under 2, or under 5 if that zero is sharp. The strongest peak of energy loss can lie far higher. Over 8 eV ε₁ often grazes zero, so the plasmon can be many eV wide, and another zero could have counted. Its energy hasn't been tested against measurement."], "values": {"unscreened_plasma_energy_of_free_electrons_eV": 5.5, "least_unscreened_plasma_energy_over_polarisations_eV": 4.28, "polarisation_of_plasmon_and_onset": "across c", "lowest_plasmon_eV": 11.54, "interband_onset_eV": null, "reflectance_percent": {"450 nm": 21, "550 nm": 50, "633 nm": 62, "650 nm": 64}, "permittivity_at_633_nm": {"ε1": -6.7, "ε2": 7.3}, "dip_in_reflectance": {"wavelength_nm": 440, "reflectance_percent": 19}, "interband_ε2": {"0.5 eV": 67, "0.75 eV": 31, "1 eV": 19, "1.25 eV": 12, "1.5 eV": 10, "2 eV": 6.7, "3 eV": 3.9, "5 eV": 13}, "plasmonic_quality_−ε1/ε2_at_633_nm": 0.92, "colour_CIELAB": {"L*": 76, "a*": 1, "b*": 34, "C*": 35}, "sunlight_absorbed_by_an_opaque_piece_percent": 36, "daylight_through_a_10_nm_film_percent": 54, "width_of_hyperbolic_range_eV": 0.0, "absorption_of_a_small_sphere_in_water_um2_per_um3": {"400 to 700 nm": 32, "700 to 1350 nm": 5.6}, "mean_interband_ε2_from_800_to_2500_nm": 23}, "structure": {"cell": {"a": 3.302, "c": 10.009}, "sites": [["Sc", "1a", 0, 0, 0], ["Hf", "2g", 0, 0, 0.3325], ["Pd", "1d", 0.5, 0.5, 0.5], ["Pd", "2h", 0.5, 0.5, 0.177]], "relaxed_in": "r²SCAN", "starting_structure": "a calculated one from the Alexandria database"}, "ground_state": {"method": "r²SCAN", "program": "dft", "energy_above_hull_meV_per_atom": 59, "magnetic_order": "none"}, "notes_on_the_results": {"notes": ["The free electrons' plasma energy is 5.50 eV (6.0 across c and 4.3 along c). The plasmon is given for light polarised across c, where the crystal conducts best. That polarisation's ε₁ first rises through zero at 2.61 eV, but with an ε₂ of 4.2 that is too damped to count as a plasmon. With such a loss a zero counts only if its width is under a fifth of its energy, and this one's width is 0.89 eV. The lowest zero that is sharp, or has little loss, is the plasmon at 11.54 eV.", "Up to 8 eV, the mean ε₂ of the transitions between bands has a local peak of 14 at 4.7 eV. For light polarised across c, the ε₂ of the transitions between bands is already over 1 at 0.3 eV, the lowest energy that is looked at, so no onset is given. A clear window, in which it stays under 1 just above the plasmon, is looked for only where the plasmon lies under 5 eV.", "Between 0.5 and 5 eV, a small sphere of it in water absorbs with its most prominent peak at 2.44 eV, where its cross-section for each volume is 49 μm² per μm³ and ε is −2.0 + 4.5i for the polarisation that absorbs most. The sphere's plasmon needs ε₁ near −3.5 and a small ε₂.", "From 4.95 eV to 5.07 eV, ε₁ is negative for one polarisation and positive for another. But to count as hyperbolic it has to be larger in size than ε₂ in both, and no such range is 0.05 eV wide. Within that stretch it comes nearest at 5.00 eV, where ε is −0.39 + 13i across c and 0.43 + 13i along c."]}, "run_times": {"this_property": ["r²SCAN single point with independent-particle optics (6 atoms, 486 k-points, 125 bands, k·p interpolation between the k-points): 63 s on 4 vCPUs (AMD EPYC)."]}}